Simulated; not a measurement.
{"formula": "Mo2Pt9Zn", "space_group": "P4/mmm", "property": "plasma frequency and Fermi velocity", "method": {"name": "r²SCAN", "program": "The DFT code and BoltzTraP2 26.3.1", "known_error": "In our tests on 28 metals, its plasma frequencies missed the measured ones by 13% in the median and were mostly too high, most of all in the magnets Fe and FeSn, at 1.7 and 2.6 times the measured."}, "notes": ["BoltzTraP2 interpolated the bands from 1800 irreducible k-points. The sums over the Fermi surface are at 300 K, without spin–orbit coupling. The plasma frequency is Drude's, unscreened. All electrons are taken to have one mean free path λ, which isn't calculated. Correlations that make electrons heavier are left out.", "These are the figures of the magnetic order that is given, and can change much with that order.", "The remaining notes are on the crystal's structure and ground state.", "r²SCAN can give a metal moments that are too large, or that the real one lacks, and can choose the wrong order."], "caution": "The crystal's structure or ground state is in some doubt; see the notes after the results.", "structure": {"cell": {"a": 3.927, "c": 11.794}, "sites": [["Mo", "2g", 0, 0, 0.327], ["Pt", "1c", 0.5, 0.5, 0], ["Pt", "2e", 0, 0.5, 0.5], ["Pt", "2h", 0.5, 0.5, 0.3341], ["Pt", "4i", 0, 0.5, 0.1683], ["Zn", "1a", 0, 0, 0]], "relaxed_in": "r²SCAN", "starting_structure": "a calculated one from the Alexandria database"}, "values": {"plasma_frequency_eV": 3.23, "rms_fermi_velocity_1e5_m_per_s": 2.83, "resistivity_times_mean_free_path_1e-16_ohm_m2": 15.8, "lowest_plasma_frequency_eV": 2.43, "highest_plasma_frequency_eV": 3.56, "resistivity_times_mean_free_path_along_best_axis_1e-16_ohm_m2": 13.3, "resistivity_times_mean_free_path_along_worst_axis_1e-16_ohm_m2": 25.1, "spin_polarisation_of_current_percent": 40}, "ground_state": {"method": "r²SCAN", "program": "dft", "energy_above_hull_meV_per_atom": 58, "magnetic_order": "ferromagnetic", "kind_of_order_is_decided_in_this_method": false}, "notes_on_the_results": {"notes": ["The plasma frequency is 3.56 eV in the ab plane and 2.43 along c, with a root mean square of 3.23.", "The resistivity times λ is 13.3 × 10⁻¹⁶ Ω m² in the ab plane and 25.1 along c, with a harmonic mean of 15.8.", "The mean plasma frequency is 2.70 eV for the majority spin and 1.76 eV for the minority spin, which add in squares. In these sums the two spins have 0.62 and 0.13 states per eV and atom, with root-mean-square velocities of 2.61 and 3.69 × 10⁵ m/s. With one relaxation time, the current's spin polarisation is 40%, in favour of the majority spin.", "The remaining notes are on the crystal's structure and ground state.", "The magnetic order is undecided, since the lowest states are too close to rank with confidence."]}, "run_times": {"this_property": ["r²SCAN single point with band energies, 14 runs (12 atoms, 648 k-points, spin-polarised): from 26 s (bands at 360 k-points) to 3.3 min (bands at 320 k-points) on 16 vCPUs, summing to 14 min.", "BoltzTraP2, band interpolation and Boltzmann transport, 5 runs (12 atoms, 25 bands): from 4 s (56 irreducible k-points) to 33 s (1,800 irreducible k-points) on 4 vCPUs, summing to 63 s.", "Together these used 3.7 vCPU-hours."]}}